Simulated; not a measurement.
{"title": "Further dissociation, on bare Al(111): first CoCp(CO)₂ dissociates at its bond to CO; and in this step the fragment gives CO to the face", "sort": "further dissociation", "process": "Steps of this sort occur in chemical vapour and atomic layer deposition. These molecules and this surface are one of many combinations that were calculated for comparison, and need not be a working process.", "equation": "Co(C₅H₅)(CO)* → Co(C₅H₅)* + CO*", "notation": "A star marks what is bound to the surface. Cp is cyclopentadienyl and CO is carbonyl.", "surface": "bare Al(111), carrying the product of CoCp(CO)₂ → Co(C₅H₅)(CO)* + CO*. Its Co atom is bonded to three Al of the face's own", "molecules": ["CoCp(CO)₂, dicarbonyl(cyclopentadienyl)cobalt"], "series": [{"series": "on several surfaces: first CoCp(CO)₂ dissociates at its bond to CO; and in this step the fragment gives CO to the face", "what_changes": "the surface", "here": "bare Al(111)"}, {"series": "on bare Al(111): CoCp(CO)₂ loses one CO after another, the first as it arrives from the gas", "what_changes": "the number of ligands already lost", "here": 1}], "method": {"slab": "The slab was cut from the bulk crystal, with 4 atomic layers. The lowest 2 are held at the bulk's places. The cell has r²SCAN+rVV10's own lattice constants. For this record DFT relaxed all but the 32 held atoms of the slab's 79 (Al₆₄CoC₇H₅O₂), in a periodic cell of 11.28 by 11.28 Å at 120° (1.10 nm²) that is 25 Å high.", "dft": "Plane-wave PAW DFT in our DFT code, with a cutoff of 540 eV (around which the plane waves fade out), a 3×3 mesh of k-points centred on Γ, Gaussian smearing of 0.2 eV and a dipole correction. Structures were converged on r²SCAN+rVV10's own forces, to 0.03 eV/Å unless a doubt says otherwise, by our optimiser, in which a learned potential only chooses the next point. Each energy is then a single point with a search for lower electronic states, magnetic ones included. The values in rev-vdW-DF2 and RPBE are such single points on r²SCAN+rVV10's structures, and not those methods' own minima or saddles. RPBE has no dispersion term, so can put a state that dispersion binds, as it does a large adsorbed molecule, far too high.", "search": "Paths were searched with the potential PET-MAD (PET-MAD-S 1.6, learned from r²SCAN without spin), with D3(BJ) added. From 3 choices of reacting atoms it relaxed 195 poses with the bonds half made, tried to climb from 7 of them to saddles, and drove the bonds from 20 other starts, and found 27 paths, repeats included. The choices were of these sorts: towards an Al atom bonded to several Al and one Co; towards an Al atom bonded to several Al. A second learned potential made 124 further searches for saddles. The path that is given began as the second potential's proposal. 6 of the lowest paths were then tried in DFT. The record gives one that runs downhill from the gas if there is one, and otherwise the lowest, preferring those without side reactions. Each saddle has a negative curvature in DFT, and was followed down on both sides. A lower path, or another reaction altogether, may exist.", "zero_point_terms": "They are harmonic, from the vibrations of 4 atoms at and around the reacting bonds, with all the others held. Each is for r²SCAN+rVV10's own states, and needn't suit a method whose value is between others.", "warnings": "The optimiser's points go through the program's interface for dynamics, which can warn of a trajectory's energy whenever the search jumps to an unrelated structure. A real change of electronic state at a given structure shows against its single point, and is then listed as a doubt."}, "known_errors": ["This sort of step hasn't been checked against measurements. Where 17 of our saddles' energies from the gas were set against experiments, mostly for small molecules on silicon and metals, r²SCAN+rVV10 was off by 0.38 eV on average (70% of their mean size), and too low in 16. On the same structures the error was 0.30 eV (55%) in rev-vdW-DF2, 0.28 eV (51%) in RPBE.", "In 97 random steps of this kind, searched with one potential, a second search with twice the tries found a path more than 0.1 eV lower, or one with no barrier, in 16, where barriers averaged 0.9 eV. Three slower ones hadn't ended, and neither search can find a mechanism that wasn't among its routes.", "On our structures, mostly of non-metals, VASP's single points repeated 133 of r²SCAN+rVV10's barriers to 0.008 eV on average (1% of their mean size), and 159 reaction energies to 0.012 eV (1%). A finer k-mesh moved such values by under 0.01 eV on average (under 1%), and by 0.17 eV at most.", "Energies are electronic ones, extrapolated to no smearing, with no zero-point, thermal or entropy terms and no spin–orbit coupling. They hold for this slab and coverage, and the slab's size wasn't varied for this case."], "reacting_bonds": {"site_and_mechanism": "towards an Al atom bonded to several Al and one Co (as the search began, since a pair that it drew together doesn't meet on the path)", "bonds_to_break": ["Co65–C76"], "pairs_that_the_search_drew_together": ["C76–Al51"]}, "outcome": "One saddle was found on the path.", "values": [{"quantity": "barrier", "definition": "The energy of the saddle less that of the surface before the step.", "eV": {"r²SCAN+rVV10": 0.62, "rev-vdW-DF2": 0.53, "RPBE": 0.64}, "agreement": "The slab's 2 methods with dispersion span 0.09 eV, or 15% of r²SCAN+rVV10's value.", "zero_point_term_to_add_eV": {"r²SCAN+rVV10": -0.03}}, {"quantity": "reverse barrier", "definition": "The energy of the saddle less that of the path's end.", "eV": {"r²SCAN+rVV10": 0.2, "rev-vdW-DF2": 0.15, "RPBE": 0.23}, "agreement": "The slab's 2 methods with dispersion span 0.05 eV, or 25% of r²SCAN+rVV10's value.", "zero_point_term_to_add_eV": {"r²SCAN+rVV10": 0.0}}, {"quantity": "reaction energy", "definition": "The energy of the path's end less that of the surface before the step. It's negative where the step releases energy. The product is the minimum in which this path ends, and may not be the lowest.", "eV": {"r²SCAN+rVV10": 0.42, "rev-vdW-DF2": 0.38, "RPBE": 0.41}, "agreement": "The slab's 2 methods with dispersion agree on the sign, and span 0.04 eV, or 10% of r²SCAN+rVV10's value. RPBE, without dispersion, has the same sign as r²SCAN+rVV10.", "zero_point_term_to_add_eV": {"r²SCAN+rVV10": -0.03}}, {"quantity": "reaction energy to the lowest product found", "definition": "The same equation's energy, to the lowest product of a separate search over sites and conformers, which a learned potential proposed and DFT relaxed. No path to that product was calculated. This case's series take this value. Its route or site, before it relaxed: towards an Al atom bonded to several Al and one Co. In it C76 is bonded to O77, Al63, Al51 and Al62.", "eV": {"r²SCAN+rVV10": 0.17, "rev-vdW-DF2": 0.09, "RPBE": 0.37}, "agreement": "The slab's 2 methods with dispersion agree on the sign, and span 0.08 eV, or 47% of r²SCAN+rVV10's value. RPBE, without dispersion, has the same sign as r²SCAN+rVV10."}], "rate_constants": {"about": "log₁₀ of rates in s⁻¹ over one saddle at one site, by harmonic transition-state theory. Each takes its method's energies, and r²SCAN+rVV10's quantum vibrations of the atoms that the zero-point terms cover, with those under 50 cm⁻¹ raised to that. The spread is that of the methods with dispersion. It isn't the whole error, since tunnelling, other paths, anharmonic motion and the other atoms' entropy are left out. None is given where a barrier is too low for the theory, or from a molecule that the method binds by under 3kT. They haven't been checked against measurements, and aren't rates of growth or etching.", "tables": [{"of": "From the surface before the step over the saddle.", "rates": [{"celsius": 100, "log10_per_second": {"r²SCAN+rVV10": 4.7, "rev-vdW-DF2": 5.9, "RPBE": 4.4}, "spread_in_decades": 1.2}, {"celsius": 200, "log10_per_second": {"r²SCAN+rVV10": 6.4, "rev-vdW-DF2": 7.3, "RPBE": 6.2}, "spread_in_decades": 0.9}, {"celsius": 300, "log10_per_second": {"r²SCAN+rVV10": 7.5, "rev-vdW-DF2": 8.3, "RPBE": 7.3}, "spread_in_decades": 0.8}, {"celsius": 400, "log10_per_second": {"r²SCAN+rVV10": 8.3, "rev-vdW-DF2": 9.0, "RPBE": 8.1}, "spread_in_decades": 0.7}]}, {"of": "Backwards from the path's end over the saddle.", "rates": [{"celsius": 100, "log10_per_second": {"r²SCAN+rVV10": 9.5, "rev-vdW-DF2": 10.3, "RPBE": 9.2}, "spread_in_decades": 0.8}, {"celsius": 200, "log10_per_second": {"r²SCAN+rVV10": 10.1, "rev-vdW-DF2": 10.7, "RPBE": 9.8}, "spread_in_decades": 0.6}, {"celsius": 300, "log10_per_second": {"r²SCAN+rVV10": 10.5, "rev-vdW-DF2": 10.9, "RPBE": 10.2}, "spread_in_decades": 0.4}, {"celsius": 400, "log10_per_second": {"r²SCAN+rVV10": 10.7, "rev-vdW-DF2": 11.1, "RPBE": 10.5}, "spread_in_decades": 0.4}]}]}, "states": {"about": "All of these are r²SCAN+rVV10's, unless a key names another method. An atom's number is its place in the cell, and a bonded neighbour is any atom within about 1.3 times the sum of the covalent radii, which at a saddle can be a mere contact. Energies count from the surface before the step, with any arriving gas far away. An imaginary wavenumber is from DFT's curvature along a direction that the optimiser's model gave, so its size is a lower limit. Stiff vibrations are the harmonic ones above 1300 cm⁻¹, of the atoms around the reacting bonds alone. Bader's charges are left out where their basins were doubtful, and on a slab with covalent bonds between like atoms, where their signs can mislead. Löwdin's are on another scale, and are too positive by the electrons that their orbitals miss, as their mean shows. A d band's centre is taken from 10 eV below the Fermi level to 5 eV above. The dipole is the whole cell's, and is positive where its positive end is on top.", "in_order": [{"state": "the surface before the step", "is": "a minimum", "energy_eV": 0.0, "lengths_Å": {"Co65–C76": 1.7, "C76–Al51": 2.7}, "stiff_vibrations_per_cm": [1913], "bonded_neighbours_Å": {"Al51": "Co65 2.53, 9 Al at 2.80 to 2.97", "Co65": "C76 1.70, C67 2.10, C66 2.10, C69 2.12, C68 2.12, C70 2.12, Al50 2.53, Al51 2.53, Al55 2.67", "C76": "O77 1.17, Co65 1.70"}, "loewdin_charges_e": {"Al51": 0.03, "Co65": 0.74, "C76": 0.13, "mean of all atoms": 0.05}, "work_function_eV": 3.67, "d_band_centres_from_the_fermi_level_eV": {"Co65": -2.02}, "dipole_e_Å": 0.27}, {"state": "the path's start", "is": "a minimum", "energy_eV": 0.0, "lengths_Å": {"Co65–C76": 1.7, "C76–Al51": 2.7}}, {"state": "the saddle", "is": "a saddle", "energy_eV": 0.62, "lengths_Å": {"Co65–C76": 2.56, "C76–Al51": 2.94}, "imaginary_wavenumber_per_cm": 144, "stiff_vibrations_per_cm": [1838], "bonded_neighbours_Å": {"Al51": "Co65 2.35, 9 Al at 2.78 to 2.99", "Co65": "C67 2.08, C66 2.08, C69 2.09, C68 2.09, C70 2.10, Al50 2.35, Al51 2.35, Al55 2.39", "C76": "O77 1.17, Al62 2.03"}, "loewdin_charges_e": {"Al51": -0.02, "Co65": 0.68, "C76": 0.1, "mean of all atoms": 0.05}, "work_function_eV": 4.14, "dipole_e_Å": -0.03, "other_bonds_since_the_reactants": "Al62–C76 formed"}, {"state": "the path's end", "is": "a minimum", "energy_eV": 0.42, "lengths_Å": {"Co65–C76": 3.77, "C76–Al51": 3.83}, "stiff_vibrations_per_cm": [1973], "bonded_neighbours_Å": {"Al51": "Co65 2.31, 9 Al at 2.78 to 2.96", "Co65": "C69 2.07, C67 2.07, C68 2.08, C66 2.08, C70 2.08, Al50 2.30, Al51 2.31, Al55 2.32", "C76": "O77 1.15, Al62 2.00"}, "loewdin_charges_e": {"Al51": -0.04, "Co65": 0.66, "C76": 0.22, "mean of all atoms": 0.05}, "work_function_eV": 4.12, "dipole_e_Å": -0.02, "other_bonds_since_the_reactants": "Al62–C76 formed"}]}, "structures": {"about": "Positions in Å of the reacting groups and the atoms that hold them, with the vacuum along +z. The slab is periodic in its plane, so two bonded atoms may be printed a cell apart. The minima and saddles are r²SCAN+rVV10's.", "the path's start": "Al51 2.82 1.64 13.09; Al62 1.36 -0.85 12.76; Co65 4.16 0.78 15.06; C76 2.68 -0.04 15.20; O77 1.73 -0.57 15.61", "the saddle": "Al51 2.80 1.70 13.01; Al62 1.41 -0.83 12.92; Co65 4.16 0.78 14.68; C76 1.90 -0.40 14.85; O77 1.48 -0.53 15.93", "the path's end": "Al51 2.77 1.67 12.95; Al62 1.41 -0.82 12.98; Co65 4.20 0.79 14.53; C76 0.94 -1.07 14.91; O77 0.66 -1.21 16.01"}, "run_times": ["search for the lowest product with the learned potential PET-MAD and D3(BJ), 2 runs (79 atoms): 365 to 414 s each on 16 vCPUs (AMD EPYC).", "first guesses at the step's saddles with the learned potential PET-MAD and D3(BJ), 2 runs (79 atoms): 263 to 294 s each on 16 vCPUs (AMD EPYC).", "relaxations with a learned potential, and not DFT, 2 runs (79 atoms): 22 to 51 s each on one shared H100.", "checks of the proposed structures with the learned potential PET-MAD and D3(BJ), 3 runs (79 atoms): 23 to 77 s each on 8 vCPUs (AMD EPYC, Intel Xeon).", "r²SCAN+rVV10 relaxation in our DFT code, with the learned potential PET-MAD choosing the steps, 10 runs (64 to 79 atoms): 37 to 260 s each on 16 vCPUs (AMD EPYC, Intel Xeon).", "r²SCAN+rVV10 single point in our DFT code, with a search for lower electronic states, 13 runs (64 to 79 atoms): 157 to 681 s each on 16 vCPUs (AMD EPYC, Intel Xeon).", "r²SCAN+rVV10 relaxation of a molecule in our DFT code, with the learned potential PET-MAD choosing the steps, 2 runs (15 atoms): 43 to 126 s each on 8 vCPUs (AMD EPYC).", "r²SCAN+rVV10 single point of a molecule in our DFT code, with a search for lower electronic states (15 atoms): 55 s on 8 vCPUs (AMD EPYC).", "search for the step's paths with the learned potential PET-MAD and D3(BJ) (79 atoms): 904 s on 16 vCPUs (AMD EPYC).", "searches for saddles and their ends with a learned potential, and not DFT, 3 runs (79 atoms): 4 to 85 s each on one shared H100.", "turning groups about their bonds, with no energies: 2 s on 4 vCPUs (AMD EPYC).", "r²SCAN+rVV10 search for saddles and their ends in our DFT code, with the learned potential PET-MAD choosing the steps (79 atoms): 1,393 s on 16 vCPUs (Intel Xeon).", "rev-vdW-DF2 single point in our DFT code, with a search for lower electronic states, 2 runs (79 atoms): 153 to 171 s each on 16 vCPUs (AMD EPYC, Intel Xeon).", "RPBE single point in our DFT code, with a search for lower electronic states, 2 runs (79 atoms): 129 to 154 s each on 16 vCPUs (AMD EPYC, Intel Xeon).", "rev-vdW-DF2 single points on 2 structures in our DFT code, with a search for lower electronic states (79 atoms): 301 s on 16 vCPUs (AMD EPYC).", "RPBE single points on 2 structures in our DFT code, with a search for lower electronic states (79 atoms): 626 s on 16 vCPUs (Intel Xeon).", "r²SCAN+rVV10 force constants by finite differences in our DFT code, 3 runs (79 atoms): 325 to 655 s each on 16 vCPUs (AMD EPYC, Intel Xeon)."]}